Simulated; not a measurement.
{"formula": "BaIrO3", "space_group": "Cmcm", "property": "Bader charges", "method": {"name": "r²SCAN, with Bader's analysis of the density", "program": "our DFT code", "known_error": "In our tests on over 100 crystals, our DFT code's and VASP's mean charges of an element differed by 0.01 e in the median, and by about 0.3 e at most, in perchlorates, where our DFT code's match a calculation with all the electrons."}, "notes": ["Sites are numbered by element in the order of the structure's list, and are given only where an element's atoms differ by 0.05 e or more.", "A Bader charge is not an oxidation state: in a salt it's usually smaller, and in an alloy it also counts how the atoms share the space.", "Our own script averages the atoms' charges, and gives any maximum of the density on a bond between two like atoms of a non-metal or metalloid to those atoms.", "Electrons between the atoms, as in an electride, count as an atom's unless the density has a maximum there.", "The values leave out spin–orbit coupling.", "The remaining notes are on the crystal's structure and ground state.", "Without a U, r²SCAN can turn an insulating oxide or halide with moments into a metal.", "r²SCAN can give a metal moments that are too large, or that the real one lacks, and can choose the wrong order."], "caution": "The crystal's structure or ground state is in some doubt; see the notes after the results.", "structure": {"cell": {"a": 3.29, "b": 10.733, "c": 7.642}, "sites": [["Ba", "4c", 0, 0.2482, 0.25], ["Ir", "4a", 0, 0, 0], ["O", "4c", 0, 0.9455, 0.25], ["O", "8f", 0, 0.3879, 0.5402]], "relaxed_in": "r²SCAN", "starting_structure": "a calculated one from the Alexandria database"}, "values": {"mean_charges_e": {"Ba": 1.56, "Ir": 1.66, "O": -1.08}, "charges_of_unlike_sites_e": {"O1": -1.04, "O2": -1.09}, "mean_basin_volumes_Å3": {"Ba": 20.3, "Ir": 12.8, "O": 11.5}}, "ground_state": {"method": "r²SCAN", "program": "our DFT code", "energy_above_hull_meV_per_atom": 76, "magnetic_order": "antiferromagnetic", "kind_of_order_is_decided_in_this_method": false}, "notes_on_the_results": {"notes": ["The remaining notes are on the crystal's structure and ground state.", "The crystal lies 76 meV per atom above another structure of this formula, one from our own calculations in space group Pnma.", "Another structure of this formula, a measured one (COD 4124001) in space group C2/m, lies 65 meV per atom below the crystal.", "The magnetic order is undecided, since the lowest states are too close to rank with confidence.", "The moments vanish in a run with spin–orbit coupling, so the magnetic order that is given may exist only without it."]}, "run_times": {"this_property": ["Our DFT code, r²SCAN single point with Bader charges (20 atoms, 384 k-points, spin-polarised): 78 s on 16 vCPUs (Intel Xeon)."]}}